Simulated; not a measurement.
{"formula": "Cs6Fe2O5", "space_group": "C2/m", "property": "magnetic ground state among collinear orders", "method": {"name": "r²SCAN+U+rVV10 (U = 2.5 eV on Fe)", "program": "dft", "known_error": "On oxides and halides with a U in our tests, it told rightly whether a magnet has a net moment or is an antiferromagnet in 158 of 184, missed measured ordered moments by 0.3 μB on average, and gave an order to 10 of 11 that really have none. Its competing phases and elements may have used one too. Put on one zero, their energies agreed within 0.13 meV per atom in nine of ten, but about one magnetic run in fifty ended in another state."}, "notes": ["The moments are spins alone, and a site's is that within a sphere whose radius is about 0.4 of its atom's shortest bond.", "A label such as O2 counts that element's sites, in the structure's order.", "In our tests on oxides, the gap in r²SCAN with a U missed measured ones by 0.5 eV on average, and was about as often too wide as too narrow."], "caution": "Some of these results are doubtful; see the notes after them.", "structure": {"cell": {"a": 7.34, "b": 12.281, "c": 7.243, "beta": 94}, "sites": [["Cs", "4g", 0, 0.2433, 0], ["Cs", "4h", 0, 0.2133, 0.5], ["Cs", "4i", 0.3463, 0, 0.6905], ["Fe", "4i", 0.1968, 0, 0.1849], ["O", "2a", 0, 0, 0], ["O", "8j", 0.2009, 0.3695, 0.7262]], "relaxed_in": "r²SCAN+U+rVV10 (U = 2.5 eV on Fe)", "starting_structure": "a calculated one from the Materials Project"}, "values": {"magnetic_order": "antiferromagnetic", "kind_of_order_is_decided_in_this_method": true, "net_moment_μB_per_formula_unit": 0.0, "site_moments_μB": {"Fe": [3.2, -3.2], "O2": [0.12, -0.12]}, "list_of_orders": [{"order": "the ground state's order (spins opposed in all of the Fe–Fe pairs at 3.84 Å, all at 5.33 Å, all at 5.57 Å and none at 6.76 Å)", "energy_meV_per_magnetic_atom": -57}, {"order": "spins opposed in all of the Fe–Fe pairs at 3.84 Å, all at 5.33 Å, all at 5.57 Å and all at 6.76 Å", "energy_meV_per_magnetic_atom": -56}, {"order": "spins opposed in all of the Fe–Fe pairs at 3.84 Å, none at 5.33 Å, none at 5.57 Å and half at 6.76 Å", "energy_meV_per_magnetic_atom": -56}, {"order": "spins opposed in all of the Fe–Fe pairs at 3.84 Å, all at 5.33 Å, none at 5.57 Å and all at 6.76 Å", "energy_meV_per_magnetic_atom": -56}, {"order": "parallel spins", "energy_meV_per_magnetic_atom": 0}]}, "ground_state": {"method": "r²SCAN+U+rVV10", "program": "dft", "energy_above_hull_meV_per_atom": 0}, "notes_on_the_results": {"notes": ["By their coarse meshes of k-points, the list's energies can be several meV off.", "The lowest calculated mixture of competing phases rests on the fitted energy of Fe, with which that metal's compounds are usually off by 0.1 eV for each of its atoms, and seldom by over 0.3. Alloys and other metal-rich compounds of Fe are left out in r²SCAN+U+rVV10, and one of them might lower the mixture.", "Spins are opposed in all of the Fe–Fe pairs at 3.80 Å and in all at 5.35 Å. The spins form alternating (120) layers, 2.4 Å apart. The pairs that O bridges at over 140° are Fe–O–Fe at 3.80 Å (180°), all opposed.", "This is the lowest state found from 13 collinear starts. The list's distances and energies, per Fe, are from rougher runs with fewer k-points, on the structure relaxed from parallel spins. With the two compared states relaxed and with the full k-points, this state lies 59 meV per Fe below parallel spins. The list leaves out further states, from −55 up.", "The electrons with a U may settle in several states, and this is the lowest that a search found in this cell."]}}